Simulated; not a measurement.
{"material": "Li2AgSn", "structure_type": "space group F-43m", "space_group": "F-43m (216)", "method": "Plane-wave PAW DFT, on a perfect, fully ordered crystal. r²SCAN, PBEsol and RPBE each relaxed it at 0 K within its space group, and searched its primitive cell for a lower electronic or magnetic state. Each keeps its own lattice. The main method is r²SCAN, whose lattice and moments any further method takes, with no such search. Spin–orbit coupling is left out unless it's named. The linearised Boltzmann equation was solved with harmonic phonons and their couplings from density-functional perturbation theory. It leaves out thermal expansion, anharmonicity, defects, and scattering by other electrons or by spins. A mean resistivity is that of the mean conductivity. A mean free path is the Fermi surface's ρλ over the resistivity, unless it's weighted by the current.", "lab_check": "This method missed its lab check. At room temperature the main method differed from the measured phonon-limited resistivities of 10 compounds by a factor of 1.6 on average (7 too low). Studies of one compound can differ by 70%. It differed from 16 less certain values, most of which include defects' resistance, by a factor of 1.9 on average (15 too low).", "conventional_cell_by_method": {"r²SCAN": {"a_A": 6.543}, "PBEsol": {"a_A": 6.4824}, "RPBE": {"a_A": 6.681}}, "primitive_cell_in_r²SCAN": {"vectors_A": [[0.0, 3.2715, 3.2715], [3.2715, 0.0, 3.2715], [3.2715, 3.2715, 0.0]], "fractional_sites": [["Li", 0.0, 0.0, 0.0], ["Li", 0.25, 0.25, 0.25], ["Ag", 0.5, 0.5, 0.5], ["Sn", 0.75, 0.75, 0.75]]}, "by_method": {"r²SCAN": {"resistivity_uohm_cm": {"295 K": 8.99, "373 K": 11.6, "673 K": 21.5}, "at_295_K": {"mean_free_path_nm": 13.5, "current_weighted_mean_free_path_nm": 14.3}, "on_the_0_K_Fermi_surface": {"electron_phonon_coupling": 0.359, "transport_coupling": 0.35, "log_mean_phonon_meV": 13.3, "squared_plasma_energy_eV2": 43.5}}, "PBEsol": {"resistivity_uohm_cm": {"295 K": 8.43, "373 K": 10.9, "673 K": 20.2}, "at_295_K": {"mean_free_path_nm": 14.2, "current_weighted_mean_free_path_nm": 14.9}, "on_the_0_K_Fermi_surface": {"electron_phonon_coupling": 0.339, "transport_coupling": 0.33, "log_mean_phonon_meV": 13.2, "squared_plasma_energy_eV2": 43.5}}, "RPBE": {"resistivity_uohm_cm": {"295 K": 10.8, "373 K": 13.9, "673 K": 25.7}, "at_295_K": {"mean_free_path_nm": 11.7, "current_weighted_mean_free_path_nm": 12.3}, "on_the_0_K_Fermi_surface": {"electron_phonon_coupling": 0.39, "transport_coupling": 0.374, "log_mean_phonon_meV": 11.5, "squared_plasma_energy_eV2": 39.0}}, "r²SCAN with spin–orbit coupling": {"resistivity_uohm_cm": {"295 K": 9.43, "373 K": 12.2, "673 K": 22.6}, "at_295_K": {"mean_free_path_nm": 13.1, "current_weighted_mean_free_path_nm": 13.9}, "on_the_0_K_Fermi_surface": {"electron_phonon_coupling": 0.362, "transport_coupling": 0.353, "log_mean_phonon_meV": 13.2, "squared_plasma_energy_eV2": 41.7}}}, "mean_resistivity_at_295_K": {"range_across_methods_as_percent_of_their_mean": 25.0, "over_copper's_in_the_same_functional": {"r²SCAN": 5.42, "PBEsol": 5.2, "RPBE": 5.79, "r²SCAN with spin–orbit coupling": 5.68}}, "convergence_in_r²SCAN_at_295_K": {"meshes": {"electrons": [16, 16, 16], "phonons": [4, 4, 4], "scattering": [16, 16, 16]}, "compared_with": "only a scattering mesh of half the divisions", "largest_change_of_the_resistivity_along_an_axis_percent": 1.2}, "run_times": ["r²SCAN relaxation of the crystal, with a search for lower electronic states, in the DFT code (4 atoms): 16 s on 32 vCPUs (AMD EPYC).", "PBEsol relaxation of the crystal, with a search for lower electronic states, in the DFT code (4 atoms): 18 s on 32 vCPUs (AMD EPYC).", "RPBE relaxation of the crystal, with a search for lower electronic states, in the DFT code (4 atoms): 19 s on 32 vCPUs (AMD EPYC).", "r²SCAN phonons and phonon-limited resistivity, in the DFT code, 2 runs (4 atoms): 39 to 40 s each on one H100.", "PBEsol phonons and phonon-limited resistivity, in the DFT code, 2 runs (4 atoms): 50 to 52 s each on one H100.", "RPBE phonons and phonon-limited resistivity, in the DFT code, 2 runs (4 atoms): 39 to 59 s each on one H100.", "r²SCAN with spin–orbit coupling phonons and phonon-limited resistivity, in the DFT code, 2 runs (4 atoms): 81 to 94 s each on one H100."]}